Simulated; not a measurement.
{"formula": "Ni5Sb", "space_group": "Cmmm", "property": "electric field gradients and quadrupole couplings", "method": {"name": "r²SCAN", "program": "our DFT code", "known_error": "In our tests on 74 crystals, none a known magnet or with a U, 83 quadrupole couplings lay typically 10% from the measured ones, but small ones can be far off, and in four salts with nearly degenerate d orbitals Fe's Mössbauer splittings were mostly 1.6 to 3 times too large."}, "notes": ["The gradients are for atoms at rest. Vzz is the tensor's principal value of largest size. A coupling is the size of eQVzz/h, for the isotope's tabulated quadrupole moment Q (Stone, IAEA, INDC(NDS)-0833, 2021). A site's number counts its element's sites in the structure's order.", "Spin–orbit coupling is left out, which can move the gradients at and beside Sb. In our tests it moved some heavy elements' by next to nothing, and Bi's in Bi₂Se₃ by over half.", "The gradients are those of the magnetic state, whose order, uneven filling of the orbitals or slight distortion can give a site a gradient or an asymmetry that the structure's symmetry forbids. Where it makes a site's atoms differ, the largest is given. An NQR line leaves out the hyperfine field of that order, which would split it."], "caution": "Some of these results are doubtful; see the notes after them.", "structure": {"cell": {"a": 3.666, "b": 10.689, "c": 3.64}, "sites": [["Ni", "2a", 0, 0, 0], ["Ni", "4i", 0, 0.3265, 0], ["Ni", "4j", 0, 0.1715, 0.5], ["Sb", "2c", 0.5, 0, 0.5]], "relaxed_in": "r²SCAN", "starting_structure": "a calculated one from the Alexandria database"}, "values": {"sites": {"Ni1": {"Vzz_1e21_V_per_m2": -4.34, "asymmetry": 0.26, "isotope": "61Ni", "quadrupole_coupling_size_MHz": 17.0, "highest_NQR_line_MHz": 8.59}, "Ni2": {"Vzz_1e21_V_per_m2": -2.23, "asymmetry": 0.39, "isotope": "61Ni", "quadrupole_coupling_size_MHz": 8.74, "highest_NQR_line_MHz": 4.48}, "Ni3": {"Vzz_1e21_V_per_m2": -0.95, "asymmetry": 0.67, "isotope": "61Ni", "quadrupole_coupling_size_MHz": 3.71, "highest_NQR_line_MHz": 1.99}, "Sb": {"Vzz_1e21_V_per_m2": 1.84, "asymmetry": 0.06, "Vzz_axis": "along b", "isotope": "121Sb", "quadrupole_coupling_size_MHz": 24.1, "highest_NQR_line_MHz": 7.23}}}, "ground_state": {"method": "r²SCAN", "program": "our DFT code", "energy_above_hull_meV_per_atom": 61, "magnetic_order": "ferromagnetic"}, "notes_on_the_results": {"notes": ["By Löwdin's projections, Sb's p orbital along the axis of Vzz holds 1.21 electrons, and the two across it 1.22 each on average. These counts move charge from anions to cations, so they compare only between sites with like neighbours, and to about 0.03 electron. In our tests an imbalance of under 0.2 electron followed the gradient poorly.", "The gradient at Ni1, Ni2 and Ni3 is less sure than the known error says. In our repeats of gradients over 0.3 × 10²¹ V/m² that passed our other checks, our DFT code's and VASP's sizes differed by over a quarter at 17 of 48 sites of Ni and 12 of 44 of Ir, against 4% of all others.", "At Ni1, Ni2 and Ni3, a coarser mesh of k-points may change the gradient by up to a quarter, or by 0.04 × 10²¹ V/m² where it is small.", "The remaining notes are on the crystal's structure and ground state.", "Another structure of this formula, one from Alexandria in space group C2/m, lies 7 meV per atom below the crystal.", "DFT often gives a metal weak moments that the real one lacks, so this one's may not be real."]}, "run_times": {"this_property": ["Our DFT code, r²SCAN single point with electric field gradients, 2 runs (6 atoms, spin-polarised): 57 s (2,700 k-points) and 95 s (5,760 k-points) on 16 vCPUs (AMD EPYC).", "Our DFT code, r²SCAN single point (6 atoms, 1,536 k-points, spin-polarised): 30 s on 16 vCPUs (AMD EPYC).", "Together these used 49 vCPU-minutes."]}}